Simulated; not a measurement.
{"formula": "Nb3Pt", "space_group": "Pm-3n", "property": "phonon spectrum", "method": {"name": "harmonic phonons by finite displacements in r²SCAN", "program": "The DFT code for the forces and phonopy 4.13 for the interpolation, with our own scripts for the force constants and sums", "known_error": "In our tests on crystals that r²SCAN makes metals without moments, the entropy at 298 K was typically 2% from the measured one and at worst 13% too low (13 crystals), the highest optical frequency at Γ, without any longitudinal shift, typically 4% and at worst 14% (14), and the zone's boundary wasn't tested."}, "notes": ["The force constants are from frozen waves at 4 distinct wavevectors, on a superlattice that is at least 10 Å across.", "The electrons are smeared by 0.15 eV, which weakens any anomaly that comes from the Fermi surface.", "The sums over the modes are given whether or not the crystal survives to each temperature, and leave out anharmonicity, thermal expansion and the electrons' part.", "The k-points can move a metal's low modes far: in our tests a denser mesh raised one by half in one metal, and made a large imaginary one real in another.", "An instability that the Fermi surface causes between the calculated wavevectors could be missed, as could a weak one to a uniform strain.", "The Debye temperature is that of a Debye spectrum with the same mean frequency, and can lie far from the usual one, which rests on the sound waves.", "The dispersion's lines are in the reciprocal axes of the conventional cell, and run from Γ up to the wave that doubles the primitive cell. A point with * is interpolated, which is least sure for the lowest branches, and can make a real mode imaginary.", "The values leave out spin–orbit coupling."], "structure": {"cell": {"a": 5.171}, "sites": [["Nb", "6c", 0.25, 0, 0.5], ["Pt", "2a", 0, 0, 0]], "relaxed_in": "r²SCAN", "starting_structure": "a measured one from the Crystallography Open Database"}, "values": {"has_imaginary_modes": false, "highest_frequency_cm-1": 282, "optical_frequencies_at_gamma_cm-1": [62, 62, 62, 110, 110, 110, 117, 117, 117, 136, 136, 136, 164, 164, 164, 191, 191, 191, 248, 260, 260], "frequencies_at_zone_boundary_cm-1": {"X": [39, 39, 59, 59, 96, 96, 99, 99, 112, 112, 127, 127, 152, 152, 163, 163, 166, 166, 183, 183, 204, 204, 272, 272], "M": [45, 51, 51, 94, 103, 107, 116, 116, 116, 124, 124, 124, 139, 156, 156, 170, 180, 189, 191, 191, 201, 202, 202, 282], "R": [76, 76, 76, 76, 76, 76, 121, 121, 121, 121, 149, 149, 149, 149, 149, 149, 151, 151, 200, 200, 200, 200, 200, 200]}, "dispersion_cm-1": {"(ζ, 0, 0)": {"ζ = 0": [0, 0, 0, 62, 62, 62, 110, 110, 110, 117, 117, 117, 136, 136, 136, 164, 164, 164, 191, 191, 191, 248, 260, 260], "ζ = 1/8*": [22, 22, 45, 61, 61, 67, 110, 110, 115, 117, 117, 122, 131, 131, 135, 164, 165, 165, 190, 194, 194, 246, 259, 262], "ζ = 1/4*": [40, 40, 55, 55, 77, 84, 105, 105, 116, 116, 126, 126, 127, 134, 136, 163, 166, 166, 186, 199, 199, 234, 262, 267], "ζ = 3/8*": [43, 43, 55, 55, 89, 98, 98, 102, 113, 113, 126, 126, 140, 145, 156, 159, 166, 166, 177, 203, 203, 211, 268, 271], "ζ = 1/2": [39, 39, 59, 59, 96, 96, 99, 99, 112, 112, 127, 127, 152, 152, 163, 163, 166, 166, 183, 183, 204, 204, 272, 272]}, "(ζ, ζ, 0)": {"ζ = 0": [0, 0, 0, 62, 62, 62, 110, 110, 110, 117, 117, 117, 136, 136, 136, 164, 164, 164, 191, 191, 191, 248, 260, 260], "ζ = 1/8*": [30, 41, 56, 59, 65, 65, 110, 111, 117, 118, 120, 122, 126, 128, 137, 158, 164, 171, 191, 194, 195, 247, 257, 263], "ζ = 1/4*": [51, 54, 68, 72, 75, 80, 108, 115, 116, 121, 123, 126, 131, 137, 140, 157, 158, 182, 187, 197, 200, 237, 246, 271], "ζ = 3/8*": [52, 54, 54, 86, 90, 98, 111, 115, 119, 124, 124, 131, 140, 143, 148, 168, 175, 178, 189, 194, 199, 217, 225, 279], "ζ = 1/2": [45, 51, 51, 94, 103, 107, 116, 116, 116, 124, 124, 124, 139, 156, 156, 170, 180, 189, 191, 191, 201, 202, 202, 282]}, "(ζ, ζ, ζ)": {"ζ = 0": [0, 0, 0, 62, 62, 62, 110, 110, 110, 117, 117, 117, 136, 136, 136, 164, 164, 164, 191, 191, 191, 248, 260, 260], "ζ = 1/8*": [45, 45, 62, 64, 64, 64, 111, 111, 117, 121, 121, 122, 123, 131, 131, 160, 160, 175, 191, 195, 195, 247, 259, 259], "ζ = 1/4*": [64, 67, 67, 73, 78, 78, 115, 115, 119, 121, 121, 129, 129, 145, 147, 158, 158, 179, 183, 197, 197, 241, 250, 250], "ζ = 3/8*": [56, 70, 70, 84, 86, 86, 118, 118, 119, 119, 132, 142, 142, 153, 154, 154, 165, 166, 178, 190, 190, 223, 229, 229], "ζ = 1/2": [76, 76, 76, 76, 76, 76, 121, 121, 121, 121, 149, 149, 149, 149, 149, 149, 151, 151, 200, 200, 200, 200, 200, 200]}}, "density_of_states": {"bin_width_cm-1": 20, "percent_of_modes": [0, 0, 9, 8, 7, 14, 15, 11, 10, 11, 5, 2, 3, 4, 0]}, "mean_frequency_cm-1": 140, "mean_frequency_by_element_cm-1": {"Nb": 156, "Pt": 95}, "debye_temperature_of_the_mean_frequency_K": 269, "widest_gap_cm-1": 0, "zero_point_energy_meV_per_atom": 26.1, "vibrational_free_energy_meV_per_atom": {"50 K": 25, "100 K": 21, "200 K": -2, "298 K": -36, "600 K": -183, "1000 K": -437}, "vibrational_entropy_J_per_K_mol_atoms": {"50 K": 4.6, "100 K": 14.0, "200 K": 28.2, "298 K": 37.6, "600 K": 54.6, "1000 K": 67.2}, "isochoric_heat_capacity_J_per_K_mol_atoms": {"50 K": 9.1, "100 K": 17.8, "200 K": 22.7, "298 K": 23.9, "600 K": 24.7, "1000 K": 24.8}, "isochoric_specific_heat_at_298_K_J_per_g_K": 0.202, "mean_on_site_force_constant_N_per_m": {"Nb": 148, "Pt": 125}, "rms_displacement_along_one_axis_at_298_K_Å": {"Nb": 0.073, "Pt": 0.083}, "rms_displacement_along_one_axis_at_0_K_Å": {"Nb": 0.037, "Pt": 0.033}}, "ground_state": {"method": "r²SCAN", "program": "dft", "energy_above_hull_meV_per_atom": 0, "magnetic_order": "none"}, "notes_on_the_results": {"notes": ["The zone's boundary is listed only where a wave doubles the cell. The softest mode there has 66% of its kinetic energy on Pt and 34% on Nb. Pt moves furthest.", "The spectrum has no gap wider than 6 cm⁻¹."]}, "run_times": {"this_property": ["r²SCAN single point (8 atoms, 864 k-points): 9 s on 4 vCPUs (AMD EPYC).", "r²SCAN single point, 8 runs: from 36 s (8 atoms, 864 k-points) to 93 s (16 atoms, 432 k-points) on 16 vCPUs, summing to 6.6 min.", "phonopy, phonon spectrum and thermal properties from given force constants (8 atoms): 2 s on 4 vCPUs (AMD EPYC).", "phonopy, phonon density of states from given force constants (8 atoms): 1 s on 4 vCPUs (AMD EPYC).", "phonopy, phonon dispersion from given force constants (8 atoms): 1 s on 4 vCPUs (AMD EPYC).", "Together these used 1.8 vCPU-hours."]}}